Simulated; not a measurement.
{"formula": "Sc6BiAs2P3", "space_group": "C2/m", "property": "plasma frequency and Fermi velocity", "method": {"name": "r²SCAN", "program": "The DFT code and BoltzTraP2 26.3.1", "known_error": "In our tests on 28 metals, its plasma frequencies missed the measured ones by 13% in the median and were mostly too high, most of all in the magnets Fe and FeSn, at 1.7 and 2.6 times the measured."}, "notes": ["BoltzTraP2 interpolated the bands from 5538 irreducible k-points. The sums over the Fermi surface are at 300 K, without spin–orbit coupling. The plasma frequency is Drude's, unscreened. All electrons are taken to have one mean free path λ, which isn't calculated. Correlations that make electrons heavier are left out."], "values": {"plasma_frequency_eV": 2.45, "rms_fermi_velocity_1e5_m_per_s": 5.77, "resistivity_times_mean_free_path_1e-16_ohm_m2": 48.9, "lowest_plasma_frequency_eV": 2.31, "highest_plasma_frequency_eV": 2.63, "resistivity_times_mean_free_path_along_best_axis_1e-16_ohm_m2": 44.0, "resistivity_times_mean_free_path_along_worst_axis_1e-16_ohm_m2": 54.0}, "structure": {"cell": {"a": 16.929, "b": 3.854, "c": 7.806, "beta": 103.59}, "sites": [["Sc", "4i", 0.167, 0, 0.5874], ["Sc", "4i", 0.1764, 0, 0.0847], ["Sc", "4i", 0.4987, 0, 0.2742], ["Bi", "2a", 0, 0, 0], ["As", "4i", 0.3329, 0, 0.6657], ["P", "2c", 0, 0, 0.5], ["P", "4i", 0.3346, 0, 0.1683]], "relaxed_in": "r²SCAN", "starting_structure": "a calculated one from the Alexandria database"}, "ground_state": {"method": "r²SCAN", "program": "dft", "energy_above_hull_meV_per_atom": 41, "magnetic_order": "none"}, "notes_on_the_results": {"notes": ["The plasma frequency is 2.63 eV at 6° from the normal to the bc plane, 2.40 along b and 2.31 at 6° from c, with a root mean square of 2.45. On their own k-mesh, these sums have 0.14 states per eV and atom at the Fermi level.", "The resistivity times λ is 44.0 × 10⁻¹⁶ Ω m² at 6° from the normal to the bc plane, 49.7 along b and 54.0 at 6° from c, with a harmonic mean of 48.9."]}, "run_times": {"this_property": ["r²SCAN single point with band energies, 12 runs (12 atoms, 200 k-points): from 9 s (bands at 262 k-points) to 2.0 min (bands at 1,846 k-points) on 16 vCPUs, summing to 8.1 min.", "BoltzTraP2, band interpolation and Boltzmann transport, 4 runs (12 atoms, 5 bands): from 4 s (86 irreducible k-points) to 13 s (1,897 irreducible k-points) on 4 vCPUs (Intel Xeon), summing to 25 s.", "BoltzTraP2, band interpolation and Boltzmann transport (12 atoms, 5 bands, 5,538 irreducible k-points): 71 s on 32 vCPUs (Intel Xeon).", "Together these used 2.8 vCPU-hours."]}}